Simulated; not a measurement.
{"formula": "CaMgB2O5", "space_group": "P2_1/c", "property": "refractive index and optical absorption", "method": {"name": "r²SCAN by independent particles, moved to HSE06's gap, without excitons, local fields, phonons or spin–orbit coupling", "program": "dft", "known_error": "In our tests on 54 crystals with direct gaps over 1.2 eV, it missed the refractive index measured below the gap by 3% on average, while Abbe numbers were about a quarter too high, and absorption near the edge was often only half the measured."}, "notes": ["The onsets share the error of HSE06's gap. In our tests on 19 crystals other than halides to which it gave over 6 eV, HSE06 missed the measured gap, mostly an edge of absorption, by 0.65 eV on average, and was usually too narrow.", "The remaining notes are on the crystal's structure and ground state.", "The gap in r²SCAN is typically 20 to 30% too narrow, by our tests."], "values": {"refractive_index_at_long_wavelengths": 1.66, "electronic_permittivity": 2.75, "refractive_index_at_589_nm": 1.67, "refractive_index_at_589_nm_by_polarisation": {"along b": 1.65, "at 18° from c": 1.67, "at 30° from a": 1.69}, "birefringence_at_long_wavelengths": 0.041, "birefringence_at_589_nm": 0.043, "abbe_number": 73, "onset_of_direct_absorption_at_1_per_μm_eV": 7.88, "onset_above_band_gap_eV": 0.52, "onset_of_direct_absorption_at_10_per_μm_eV": 8.49, "direct_absorption_at_589_nm_per_μm": 0, "efficiency_of_an_ideal_solar_cell_0.5_μm_thick_by_direct_absorption_percent": 0.0}, "structure": {"cell": {"a": 12.314, "b": 11.057, "c": 5.485, "beta": 101.57}, "sites": [["Ca", "4e", 0.0904, 0.127, 0.1541], ["Ca", "4e", 0.4067, 0.6185, 0.3708], ["Mg", "4e", 0.2376, 0.6277, 0.748], ["Mg", "4e", 0.2638, 0.1275, 0.7539], ["B", "4e", 0.011, 0.6199, 0.8525], ["B", "4e", 0.174, 0.6246, 0.2019], ["B", "4e", 0.3271, 0.1171, 0.2894], ["B", "4e", 0.4909, 0.1243, 0.6267], ["O", "4e", 0.0582, 0.6287, 0.1098], ["O", "4e", 0.07, 0.5827, 0.6836], ["O", "4e", 0.0957, 0.1578, 0.7143], ["O", "4e", 0.2186, 0.6984, 0.394], ["O", "4e", 0.2394, 0.5495, 0.0966], ["O", "4e", 0.2689, 0.1964, 0.4038], ["O", "4e", 0.2741, 0.0442, 0.1017], ["O", "4e", 0.4044, 0.6684, 0.8157], ["O", "4e", 0.4328, 0.094, 0.8032], ["O", "4e", 0.4428, 0.1106, 0.37]], "relaxed_in": "r²SCAN", "starting_structure": "a measured one from the Crystallography Open Database"}, "ground_state": {"method": "r²SCAN", "program": "dft", "energy_above_hull_meV_per_atom": 0, "magnetic_order": "none"}, "notes_on_the_results": {"notes": ["Every transition is moved up by 1.11 eV, which makes the least direct gap 7.36 eV, as in HSE06. That is also its band gap.", "The transition across r²SCAN's least direct gap, at Γ, is weak: its Kane energy 2|p|²/m is 0.33 eV, as a mean over polarisations. The first transition at that point whose mean Kane energy is 1 eV or more lies 0.77 eV higher.", "Direct absorption that is under 1 per μm, but can still matter in a thick piece, begins at the least direct gap of 7.36 eV.", "Some polarisation reaches 1 per μm at 7.66 eV, and at 8.00 eV all of them do, a spread of 0.34 eV. The first polarisation lies at 39° from a and the last at 26° from c, 88° apart.", "Up to 14 eV, the mean ε₂, smoothed, has a peak of 4.2 at 10.4 eV."]}, "run_times": {"this_property": ["HSE06 single point with band energies (72 atoms, 8 k-points, bands at 4 k-points): 57 s on 32 vCPUs (AMD EPYC).", "r²SCAN single point with independent-particle optics, 2 runs (72 atoms, 24 k-points): 43 s (1 k-point for the optics, 167 empty bands) and 22 min (226 empty bands) on 16 vCPUs (AMD EPYC).", "Together these used 6.4 vCPU-hours."]}}